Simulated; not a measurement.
{"material": "amorphous SiO₂/largely crystalline HfO₂ with an oxide layer of 50% Ga and 50% Ti", "family": "dipole layers between amorphous silica and largely crystalline hafnia", "design": {"dopant": "Ga", "codopant": "Ti", "share": 50}, "added_cations_1e14_per_cm2": {"Ga": 3.63, "Ti": 3.63}, "method": "Learned potentials made this structure. NEP89 quenched the two films, and PET-MAD relaxed them, and then, with every mass set to 25 u, melted the middle of the stack at 5000 K, held it at 3200 K for 4.5 ps, cooled it to 1400 K in 9 ps and then to 100 K, and relaxed it. r²SCAN at 500 eV (PAW, Γ point, dipole correction) then relaxed it for up to 12 steps, towards 0.12 eV/Å. Atoms tagged 0 stayed where the potentials put them, and those tagged 2 moved as one body. The undoped stacks' and crystalline oxides' values were calculated beforehand in the DFT code, with the same PAW files. A threshold shift is the vacuum step of a blank, which is the same stack with a layer of HfO₂, less this stack's.", "check_against_measurements": "This method missed its check: for six elements, differences between mean shifts were 0.32 V off, where 0.25 was allowed and predicting no change gives 0.44. That supports a large change's direction, and not its size. The other quantities are unchecked. No measured shift was compared for Ga. Measured with Ti alone, in other stacks: about +0.25 V for 1 nm of its oxide (Maeng et al., Applied Physics Letters 96, 082905, 2010).", "limits": "There is no silicon channel, gate metal or fixed charge, and the layer was put at the interface by hand. The potentials have no explicit long-range electrostatics. PET-MAD's energies favour large dipoles more than r²SCAN's do, so it probably exaggerates differences between layers. The slab's free faces can set its gap. The melt's height is fixed by an assumed volume for each oxide, which the added thickness mostly repeats.", "note": "This is one small glass. Its step scatters from glass to glass by 0.6 to 1.2 V, depending on the layer, so only the mean of many is a prediction. A state's shares are as the DFT code divides it among the atoms, and another division would give other shares.", "zero_of_the_shifts": "The blank only adds HfO₂ to HfO₂, which should shift nothing, yet its vacuum step lies 0.26 ± 0.05 V from that of the stack with no layer, for an unknown cause. So the zero of these shifts is unsure by about that much, and those from the blank were mostly more negative than the measured ones.", "threshold_shift_of_all_cells_V": {"mean": 0.102, "standard_error": 0.063, "cells": 127, "mean_from_the_stack_with_no_layer": 0.364}, "r2SCAN": {"vacuum_step_hafnia_less_silica_eV": -0.26, "slab_gap_eV": 2.858, "highest_filled_state_shares": {"Si": 0.0, "O": 0.94, "Hf": 0.05, "Ga": 0.0, "Ti": 0.0}, "lowest_empty_state_shares": {"Si": 0.01, "O": 0.2, "Hf": 0.02, "Ga": 0.0, "Ti": 0.77}, "threshold_shift_V": -0.137, "largest_force_left_eV_per_angstrom": 0.111, "dopants": {"Ga": {"effective_coordination_number": 4.34, "oxygen_bond_angstrom": 1.881, "share_of_its_oxygens_on_Si": 0.41, "share_of_its_oxygens_on_Hf": 0.59}, "Ti": {"effective_coordination_number": 3.9, "oxygen_bond_angstrom": 1.872, "share_of_its_oxygens_on_Si": 0.47, "share_of_its_oxygens_on_Hf": 0.67}}, "Si_O_Si_bridges": 38, "oxygens_on_one_Si": 20, "O_O_bonds": 0}, "structure_from_the_learned_potentials": {"cell_angstrom": [10.5, 10.5, 30.0], "elements": "Si O O Si Si Si Si O O Si Si O Si O O O O O O Si O O Si O O O O Si O Si O Si O O O O O O Si O O O Si O Si O Si Si O Si O Si Si O O Si O O O O O O O Si O Si O O O O O O O O O O Hf O O O O O O Hf Hf O Hf Hf Hf Hf O Hf O O Hf Hf Hf O O O O O O Hf Hf O O O O O O O Hf O O Hf O O O O O Hf O Hf O O O O O O O Hf O Hf O Hf Hf O O O Hf O Hf Hf Ga O O O O O Ga O Ti O O Ti O Ga O Ga Ti O O Ti O O", "tags": "1110011111001010100011011001101010001010101110000111001010011011011101011112112112111111121112112111212211211121221112212111221212211211211122111111111111111111111111", "positions_angstrom": [[5.876, 1.031, 17.182], [4.776, 4.965, 10.566], [2.775, 8.511, 11.343], [3.596, 3.694, 6.798], [5.059, 10.08, 8.618], [9.307, 3.321, 12.045], [2.406, 6.998, 11.855], [9.403, 1.683, 11.938], [1.359, 0.974, 11.36], [9.911, 7.329, 15.288], [6.963, 6.134, 8.385], [6.933, 4.547, 8.676], [10.33, 0.452, 11.393], [4.485, 0.013, 5.408], [6.265, 6.702, 12.112], [4.47, 0.942, 7.922], [3.698, 0.576, 12.28], [0.477, 1.61, 8.065], [4.698, 9.013, 7.47], [1.615, 8.083, 7.257], [3.75, 6.382, 12.541], [10.26, 5.805, 9.496], [4.222, 6.594, 6.751], [7.116, 8.842, 14.389], [8.092, 3.68, 10.986], [10.227, 4.294, 7.407], [6.672, 10.283, 8.785], [3.981, 9.562, 11.64], [5.374, 6.443, 14.869], [5.058, 1.201, 6.405], [0.449, 8.571, 15.142], [3.952, 9.093, 6.006], [9.98, 10.488, 9.89], [4.401, 7.62, 5.47], [2.312, 8.982, 6.048], [0.42, 6.954, 7.184], [2.023, 5.917, 10.704], [8.428, 6.353, 7.683], [4.411, 3.502, 9.91], [5.656, 6.439, 7.493], [9.867, 9.744, 12.409], [4.059, 3.789, 8.346], [2.609, 1.802, 11.989], [3.316, 2.76, 10.871], [7.256, 3.264, 9.634], [4.502, 2.638, 5.954], [7.608, 0.792, 7.886], [0.862, 3.185, 7.882], [8.03, 2.126, 8.757], [7.42, 7.535, 11.125], [9.29, 10.316, 20.068], [0.823, 4.914, 10.311], [9.959, 5.845, 7.924], [2.048, 3.235, 6.782], [6.51, 0.746, 13.219], [10.395, 0.1, 8.319], [6.855, 7.147, 9.659], [1.39, 3.783, 9.309], [3.802, 5.15, 6.15], [4.56, 9.79, 10.135], [2.239, 2.449, 13.399], [8.996, 0.065, 7.456], [8.925, 7.055, 11.266], [5.039, 5.514, 12.051], [0.916, 9.347, 8.058], [9.782, 0.918, 16.018], [5.798, 2.653, 10.021], [0.785, 1.117, 15.474], [6.688, 1.162, 6.57], [0.129, 4.128, 11.544], [2.917, 7.122, 7.666], [4.752, 9.064, 12.99], [3.84, 0.109, 20.622], [7.436, 4.423, 15.451], [7.363, 0.584, 17.755], [6.784, 0.256, 24.592], [2.418, 2.365, 15.43], [8.997, 4.747, 17.741], [8.714, 6.032, 22.952], [3.265, 2.586, 17.547], [9.852, 10.431, 17.311], [9.978, 3.992, 22.211], [6.463, 8.562, 20.704], [3.157, 1.054, 18.998], [5.395, 4.38, 15.095], [6.469, 4.034, 19.261], [2.096, 7.18, 19.144], [5.242, 7.058, 20.003], [0.207, 2.34, 21.132], [5.312, 5.832, 23.462], [9.025, 7.404, 20.712], [5.676, 2.215, 21.566], [2.009, 10.413, 17.816], [3.625, 9.423, 23.42], [7.341, 10.211, 19.784], [10.356, 5.933, 21.64], [7.651, 7.61, 22.246], [3.915, 5.295, 19.845], [7.003, 1.731, 19.927], [5.971, 8.351, 16.727], [6.696, 4.833, 24.436], [1.15, 7.144, 12.817], [0.416, 7.533, 22.716], [5.544, 9.874, 23.402], [0.416, 4.182, 18.339], [3.972, 7.564, 18.402], [7.458, 2.698, 22.502], [6.133, 6.193, 21.667], [4.15, 2.667, 20.172], [3.37, 7.652, 20.94], [2.036, 2.495, 22.337], [0.128, 5.925, 19.511], [2.788, 0.567, 22.164], [6.11, 7.902, 23.572], [2.06, 5.46, 17.82], [8.649, 6.86, 18.621], [3.253, 0.155, 15.19], [6.43, 0.288, 21.785], [4.67, 4.119, 22.439], [4.587, 2.364, 14.777], [3.558, 6.563, 23.964], [2.98, 4.1, 21.371], [6.807, 6.485, 18.892], [2.003, 9.158, 16.154], [8.593, 9.289, 22.863], [9.937, 0.824, 22.307], [1.493, 3.597, 19.97], [8.949, 2.419, 24.541], [0.107, 5.841, 15.496], [1.885, 5.658, 21.93], [4.505, 1.309, 22.988], [4.647, 3.952, 18.482], [4.869, 0.359, 18.212], [8.226, 0.948, 23.423], [2.946, 7.295, 15.812], [10.261, 9.315, 21.653], [8.35, 4.075, 23.637], [9.654, 2.775, 19.374], [1.328, 0.875, 20.177], [5.988, 2.656, 17.154], [2.508, 7.691, 22.72], [1.503, 9.622, 22.468], [7.807, 2.909, 18.423], [7.624, 9.266, 16.483], [0.384, 10.075, 18.837], [5.444, 4.397, 13.101], [9.226, 3.654, 13.648], [5.945, 0.306, 15.747], [0.868, 8.644, 20.0], [3.111, 4.429, 15.19], [4.703, 7.078, 16.658], [9.07, 7.264, 13.942], [4.853, 0.664, 14.262], [4.906, 5.22, 16.972], [7.301, 9.034, 11.729], [1.976, 5.574, 15.989], [1.203, 8.016, 17.619], [10.01, 7.826, 12.49], [8.02, 8.763, 18.467], [5.814, 7.746, 13.717], [9.144, 4.075, 15.445], [9.044, 2.387, 16.385], [8.887, 7.521, 16.552], [7.832, 10.093, 13.243], [0.926, 3.678, 16.373], [8.743, 0.107, 15.031]]}, "structure_after_r2SCAN": {"cell_angstrom": [10.5, 10.5, 30.0], "elements": "Si O O Si Si Si Si O O Si Si O Si O O O O O O Si O O Si O O O O Si O Si O Si O O O O O O Si O O O Si O Si O Si Si O Si O Si Si O O Si O O O O O O O Si O Si O O O O O O O O O O Hf O O O O O O Hf Hf O Hf Hf Hf Hf O Hf O O Hf Hf Hf O O O O O O Hf Hf O O O O O O O Hf O O Hf O O O O O Hf O Hf O O O O O O O Hf O Hf O Hf Hf O O O Hf O Hf Hf Ga O O O O O Ga O Ti O O Ti O Ga O Ga Ti O O Ti O O", "tags": "1110011111001010100011011001101010001010101110000111001010011011011101011112112112111111121112112111212211211121221112212111221212211211211122111111111111111111111111", "positions_angstrom": [[5.736, 1.07, 16.985], [4.774, 5.016, 10.498], [2.697, 8.538, 11.277], [3.596, 3.694, 6.798], [5.059, 10.08, 8.618], [9.285, 3.334, 12.009], [2.372, 7.019, 11.802], [9.367, 1.697, 11.891], [1.307, 1.007, 11.223], [9.753, 7.323, 15.117], [6.963, 6.134, 8.385], [6.933, 4.547, 8.676], [10.29, 0.468, 11.345], [4.485, 0.013, 5.408], [6.263, 6.765, 12.039], [4.47, 0.942, 7.922], [3.603, 0.592, 12.192], [0.477, 1.61, 8.065], [4.698, 9.013, 7.47], [1.615, 8.083, 7.257], [3.747, 6.45, 12.458], [10.245, 5.794, 9.495], [4.222, 6.594, 6.751], [7.102, 8.884, 14.217], [8.083, 3.708, 10.959], [10.227, 4.294, 7.407], [6.672, 10.283, 8.785], [3.909, 9.574, 11.586], [5.309, 6.455, 14.743], [5.058, 1.201, 6.405], [0.264, 8.588, 14.96], [3.952, 9.093, 6.006], [9.921, 10.475, 9.862], [4.401, 7.62, 5.47], [2.312, 8.982, 6.048], [0.42, 6.954, 7.184], [2.016, 5.914, 10.673], [8.428, 6.353, 7.683], [4.419, 3.531, 9.899], [5.656, 6.439, 7.493], [9.849, 9.774, 12.367], [4.059, 3.789, 8.346], [2.538, 1.832, 11.883], [3.303, 2.796, 10.826], [7.249, 3.264, 9.624], [4.502, 2.638, 5.954], [7.608, 0.792, 7.886], [0.862, 3.185, 7.882], [8.03, 2.126, 8.757], [7.394, 7.619, 11.039], [9.129, 10.319, 19.866], [0.815, 4.911, 10.301], [9.959, 5.845, 7.924], [2.048, 3.235, 6.782], [6.387, 0.812, 13.058], [10.395, 0.1, 8.319], [6.8, 7.186, 9.605], [1.39, 3.783, 9.309], [3.802, 5.15, 6.15], [4.534, 9.78, 10.109], [2.116, 2.487, 13.264], [8.996, 0.065, 7.456], [8.919, 7.208, 11.095], [5.037, 5.582, 11.974], [0.916, 9.347, 8.058], [9.663, 0.96, 15.853], [5.792, 2.666, 10.028], [0.661, 1.137, 15.306], [6.688, 1.162, 6.57], [0.119, 4.129, 11.532], [2.917, 7.122, 7.666], [4.681, 9.097, 12.934], [3.673, 0.107, 20.397], [7.328, 4.435, 15.341], [7.212, 0.614, 17.577], [6.63, 0.248, 24.376], [2.278, 2.419, 15.296], [8.877, 4.78, 17.543], [8.56, 6.024, 22.736], [3.117, 2.609, 17.342], [9.701, 10.433, 17.117], [9.824, 3.984, 21.995], [6.304, 8.558, 20.494], [2.991, 1.072, 18.787], [5.308, 4.381, 14.978], [6.329, 4.057, 19.095], [1.96, 7.174, 18.944], [5.094, 7.058, 19.804], [0.051, 2.335, 20.938], [5.158, 5.824, 23.246], [8.859, 7.37, 20.491], [5.522, 2.219, 21.359], [1.851, 10.413, 17.611], [3.471, 9.415, 23.204], [7.184, 10.217, 19.593], [10.198, 5.926, 21.436], [7.497, 7.602, 22.03], [3.755, 5.3, 19.648], [6.848, 1.74, 19.73], [5.825, 8.437, 16.498], [6.543, 4.825, 24.22], [1.107, 7.149, 12.756], [0.263, 7.525, 22.5], [5.39, 9.866, 23.186], [0.303, 4.205, 18.155], [3.832, 7.578, 18.197], [7.304, 2.69, 22.286], [5.976, 6.185, 21.449], [4.003, 2.666, 19.96], [3.216, 7.655, 20.729], [1.882, 2.487, 22.121], [0.029, 5.93, 19.316], [2.635, 0.559, 21.948], [5.956, 7.894, 23.356], [1.947, 5.466, 17.62], [8.475, 6.867, 18.41], [3.141, 0.176, 15.023], [6.276, 0.28, 21.569], [4.516, 4.111, 22.223], [4.445, 2.41, 14.629], [3.404, 6.555, 23.748], [2.825, 4.095, 21.166], [6.631, 6.507, 18.643], [1.843, 9.175, 15.943], [8.439, 9.281, 22.647], [9.783, 0.816, 22.091], [1.384, 3.552, 19.737], [8.795, 2.411, 24.325], [-0.027, 5.862, 15.382], [1.731, 5.65, 21.714], [4.351, 1.301, 22.772], [4.508, 3.961, 18.301], [4.709, 0.413, 17.997], [8.072, 0.94, 23.207], [2.846, 7.345, 15.595], [10.112, 9.311, 21.445], [8.197, 4.067, 23.421], [9.497, 2.829, 19.206], [1.156, 0.871, 19.959], [5.85, 2.698, 16.961], [2.354, 7.683, 22.504], [1.349, 9.614, 22.252], [7.663, 2.925, 18.263], [7.507, 9.321, 16.298], [0.228, 10.085, 18.641], [5.419, 4.432, 12.995], [9.167, 3.661, 13.596], [5.846, 0.357, 15.552], [0.702, 8.64, 19.77], [2.965, 4.476, 15.016], [4.6, 7.118, 16.48], [8.962, 7.173, 13.748], [4.714, 0.708, 14.107], [4.75, 5.247, 16.812], [7.229, 9.126, 11.595], [1.869, 5.655, 15.797], [1.09, 7.992, 17.388], [9.975, 7.87, 12.402], [7.866, 8.774, 18.272], [5.769, 7.788, 13.643], [9.049, 4.116, 15.376], [8.933, 2.409, 16.285], [8.72, 7.537, 16.358], [7.734, 10.199, 13.087], [0.772, 3.692, 16.198], [8.606, 0.213, 14.858]]}, "run_times": ["melt and quench of 2 cells with the learned potential PET-MAD, 64 runs (166 atoms): 3,446 to 5,649 s each on 4 vCPUs (AMD EPYC).", "r²SCAN relaxation, 128 runs (166 atoms): 92 to 744 s each on 16 vCPUs (AMD EPYC, Intel Xeon).", "HSE06 single point, 4 runs (166 atoms): 446 to 1,304 s each on 16 vCPUs (AMD EPYC, Intel Xeon)."]}